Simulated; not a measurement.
{"formula": "ZrW2", "space_group": "Fd-3m", "property": "Raman spectrum", "method": {"name": "harmonic modes at Γ, from force constants by perturbation theory in r²SCAN", "program": "The DFT code, with our own scripts for the modes and their symmetries", "known_error": "In our tests on 8 metals, half of 23 measured Raman lines were met within 2.1%, but three were 13 to 15% off."}, "notes": ["The lines' areas aren't calculated.", "The k-points can move a metal's low modes far: in our tests a denser mesh raised one by half in one metal, and made a large imaginary one real in another.", "The values leave out spin–orbit coupling."], "caution": "Some of these results are doubtful; see the notes after them.", "values": {"lines_allowed_by_symmetry": 1, "strongest_line_cm-1": 205, "strongest_line_percent_of_area": null, "strongest_line_efficiency_1e-9_per_cm_per_sr": null, "total_efficiency_1e-9_per_cm_per_sr": null, "lines": [{"frequency_cm-1": 205, "symmetry": "T2g", "kinetic_energy_and_motion": "Zr 100%"}], "optical_modes_by_where_symmetry_allows_them": {"Raman": "T2g", "infrared": "2T1u", "neither Raman nor infrared": "A2u + Eu + T2u"}}, "structure": {"origin_choice": 2, "cell": {"a": 7.632}, "sites": [["Zr", "8a", 0.125, 0.125, 0.125], ["W", "16d", 0.5, 0.5, 0.5]], "relaxed_in": "r²SCAN", "starting_structure": "a measured one from the Crystallography Open Database"}, "ground_state": {"method": "r²SCAN", "program": "dft", "energy_above_hull_meV_per_atom": 0, "magnetic_order": "none"}, "notes_on_the_results": {"notes": ["In r²SCAN the crystal has no gap, so any laser would be in resonance.", "A separate calculation of its harmonic spectrum, by frozen waves, found no imaginary mode at its own wavevectors.", "The remaining notes are on the crystal's structure and ground state.", "Learned potentials relaxed some other structures of this formula and put them higher, and DFT didn't calculate them, so one may still be lower."]}, "run_times": {"this_property": ["r²SCAN DFPT Γ-point phonons with their ground state (6 atoms, 9×9×9 k-mesh): 80 s on 16 vCPUs (AMD EPYC)."]}}